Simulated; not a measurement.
{"step": "AlClI2* → AlI2* + Cl*", "face": "Al₃Sc(111)", "about": "Part of a network of reactions for the thermal atomic layer deposition of Al3Sc on itself. The slab was cut from the crystal at rev-vdW-DF2's lattice (a = 4.094 Å), and is 7.3 Å thick, with its lowest 50% of atoms held and Al and Sc outermost. In rev-vdW-DF2 it had the lowest surface energy of 9 endings of 5 low-index faces that aren't polar, each in its smallest cell, at chemical potentials midway between those of the film's equilibria with its two neighbouring solids. In rev-vdW-DF2's tests of this slab with Cl, CO and an adatom, a finer k-mesh than the energies' moved an energy of adsorption by up to 0.03 eV (2.3%), a wider cell (where the site was the same) by 0.04 eV (2.8%), and more held layers by 0.11 eV (7.6%), where the percentages are of those energies' mean size.", "method": "Plane-wave PAW DFT in our DFT code. rev-vdW-DF2 made the structures and vibrations, from starts that learned potentials proposed, and r²SCAN+rVV10, optB88-vdW and RPBE are single points on those structures. optB88-vdW is close kin to rev-vdW-DF2, so their agreement shows little, and RPBE has no dispersion, so it binds large fragments too weakly. A star marks what is adsorbed. Each fragment is alone in its cell on a clean face, where a film that grows is crowded and rough. Energies are electronic, with no zero-point energy unless they say so. The slab is Al48Sc16, with its lowest 32 atoms held, in a cell of 1.16 nm² by 25 Å, with a dipole correction. Its k-mesh is 2×2 shifted for structures and 3×3 shifted for energies, which are extrapolated from a Gaussian smearing of 0.2 eV. Each energy had a search for lower electronic states. rev-vdW-DF2's also tested for a magnet, and the other methods have spin only where it found one. Wavenumbers are with the slab held still, so by the reduced mass the stretch of a bond to one of its atoms is too low, by up to about half where that atom is much the lighter. Reactants and products are each at their lowest found, and apart, from runs that aren't among those timed here. Free molecules and solids were relaxed in rev-vdW-DF2 too, in cells and meshes of their own, and each method has one cutoff for them and the slab. Atoms count as bonded within 1.22 times the sum of their covalent radii plus 0.1 Å, and hollows of different stacking aren't told apart.", "search": "The learned potential PET-MAD began 18 scans and 40 guesses with the bonds half made, and refined the lowest, which it also tried at 24 other places. Another learned potential climbed from 32 copies of the lowest tops. DFT tried 3 of the lowest paths, and a lower one may exist. Moves between sites and conformers are taken to be faster than the step. One calculator jumped between all these structures, which is the likely cause of any warning on its trajectory's energy.", "known_errors": ["Against 15 barriers of small molecules on Ru, Rh, Ir and NiAl, derived from measurements (three are those of functionals that match molecular beams, one of them RPBE), the mean absolute error was 0.41 eV (46% of the mean size) in rev-vdW-DF2, 0.50 (55%) in r²SCAN+rVV10, 0.35 (39%) in optB88-vdW and 0.16 (18%) in RPBE. On average rev-vdW-DF2 put the 7 from the gas 0.56 eV (77%) too low, the 5 splittings on the surface 0.29 eV (31%) too low and the 3 recombinations 0.28 eV (22%) too high. In rev-vdW-DF2, 29 differences between them of over 0.2 eV (0.87 on average) were 58% off, and 86% had the right sign. So rev-vdW-DF2 missed our pass mark (0.2 eV and 25%, with differences under 50% off and 85% right in sign). RPBE met it. Trends between faces are barely tested. No measured case had a halogen, a precursor or a large ligand, or was on Mo or a silicide.", "In all 26 whole reactions that were checked against tabulated enthalpies (of metal halides, carbonyls and RuO₄), all four methods put the way from the gaseous precursor to the film too far uphill, by a mean 1.6 to 1.9 eV a molecule (47% to 57% of the mean size). Their spread doesn't show this error, and how it's shared among the steps is unknown.", "A random 162 steps were searched again on PET-MAD alone, about three times as hard and from another seed. In rev-vdW-DF2 its top was over 0.1 eV lower (about 14% of a typical barrier) in 24, and that much higher in 11. Only 10 of the lower ones were converged saddles that lead to the products, and those were at most 0.5 eV lower.", "As a test of the program alone, VASP made r²SCAN+rVV10 single points on the same structures for 1099 steps of smaller fragments without spin. Its barriers differed from our DFT code's by a mean 0.004 eV (0.6% of their mean size), and by at most 0.03."], "outcome": "The top is a saddle that was converged on DFT's forces, with a negative curvature along its mode. DFT relaxations from its two sides gave the structures before and after it. Those could stop at 0.05 eV/Å, so either may be a shelf and no true minimum.", "top_above_the_reactants_eV": {"rev-vdW-DF2": 0.32, "r²SCAN+rVV10": 0.33, "optB88-vdW": 0.3, "RPBE": 0.23, "range": "0.10 eV, 34% of their mean size (0.03 eV without RPBE)"}, "top_above_the_free_molecule_eV": {"rev-vdW-DF2": -2.01, "r²SCAN+rVV10": -2.01, "optB88-vdW": -2.05, "RPBE": -0.93, "range": "1.12 eV, 64% of their mean size (0.04 eV without RPBE)", "signs": "agree"}, "reaction_energy_eV": {"rev-vdW-DF2": 0.0, "r²SCAN+rVV10": 0.01, "optB88-vdW": 0.02, "RPBE": 0.02, "range": "0.02 eV, of values near zero (0.02 eV without RPBE)", "signs": "too near zero to tell"}, "rates": {"about": "By transition-state theory, at kT/h over the highest in free energy of the top and the two sides, with no tunnelling, diffusion or count of equivalent paths. Where two fragments meet, a constant is per site, and is to be multiplied by both coverages. The adsorbate's atoms vibrate harmonically on a rigid slab, with imaginary modes and those under 50 cm⁻¹ raised to that, which understates the entropy of what is loosely bound.", "°C": [200, 300, 400], "forward": {"rev-vdW-DF2_zero_point_change_to_the_top_eV": -0.02, "rev-vdW-DF2_prefactor_over_the_top_at_300_°C_per_s": "5.1e+12", "log10_rate_constant_per_s": {"rev-vdW-DF2": [9.5, 10.1, 10.5], "r²SCAN+rVV10": [9.4, 10.0, 10.4], "optB88-vdW": [9.7, 10.2, 10.6], "RPBE": [10.4, 10.8, 11.1], "range": [1.0, 0.8, 0.7], "range_without_RPBE": [0.3, 0.2, 0.2]}}, "backward": {"rev-vdW-DF2_zero_point_change_to_the_top_eV": -0.01, "rev-vdW-DF2_prefactor_over_the_top_at_300_°C_per_s": "4.0e+12", "log10_rate_constant_per_s": {"rev-vdW-DF2": [9.4, 10.0, 10.4], "r²SCAN+rVV10": [9.3, 9.9, 10.3], "optB88-vdW": [9.7, 10.2, 10.6], "RPBE": [10.5, 10.9, 11.2], "range": [1.2, 1.0, 0.9], "range_without_RPBE": [0.4, 0.3, 0.3]}}, "from_the_gas": {"about": "Of an ideal gas that is trapped at every collision, and then either leaves or takes this step, on 15 sites a nm².", "collisions_per_site_and_s_at_10_Pa": [4500.0, 4100.0, 3800.0], "log10_chance_per_collision": {"rev-vdW-DF2": [0.0, 0.0, 0.0], "r²SCAN+rVV10": [0.0, 0.0, 0.0], "optB88-vdW": [0.0, 0.0, 0.0], "RPBE": [0.0, 0.0, 0.0], "range": [0.0, 0.0, 0.0], "range_without_RPBE": [0.0, 0.0, 0.0]}}}, "in_rev-vdW-DF2": {"apart": {"AlClI2*": "Al to 2 Al and 1 Sc; Cl to 1 Sc; I to 1 Sc (×2)", "AlI2*": "Al to 2 Al and 1 Sc; I to 1 Sc (×2)", "Cl*": "Cl to 1 Al and 1 Sc"}, "along_the_path": {"before": {"eV_against_the_top_on_the_structures_mesh": -0.34, "parting_Al1–Cl2_Å": 2.21, "bonded": "Al to 2 Al and 1 Sc; Cl to 1 Sc; I to 1 Sc (×2)"}, "top": {"eV_against_the_top_on_the_structures_mesh": 0.0, "parting_Al1–Cl2_Å": 3.13, "bonded": "Al to 3 Al; Cl to 1 Sc; I to 1 Sc (×2)"}, "after": {"eV_against_the_top_on_the_structures_mesh": -0.28, "parting_Al1–Cl2_Å": 4.82, "bonded": "Al to 3 Al; Cl to 2 Al and 1 Sc; I to 1 Sc (×2)"}}, "at_the_top": {"bonds_to_the_slab_Å": {"Al1–Al(s)": [2.66, 2.66, 2.67], "Cl2–Sc(s)": [2.39], "I3–Sc(s)": [3.09], "I4–Sc(s)": [3.11]}, "own_bonds_Å": {"Al1–I3": 2.7, "Al1–I4": 2.7}, "bader_charge_e": -1.02, "bader_charges_e": {"Al1": 0.98, "Cl2": -0.69, "I3": -0.66, "I4": -0.66}, "work_function_eV": {"clean": 4.43, "with_it": 5.0}, "d_band_centre_of_the_bonded_atoms_when_clean_eV": 1.95, "largest_move_of_a_slab_atom_Å": 0.46, "wavenumbers_cm-1": "63i 19 26 30 48 55 61 73 127 240 249 274", "structure_Å": "Al1 0.00 0.00 1.75; Cl2 -0.04 3.00 2.63; I3 2.14 -1.01 3.04; I4 -2.15 -1.00 3.04; Al(s) -0.01 -1.74 -0.27; Al(s) -1.52 0.92 -0.25; Al(s) 1.50 0.93 -0.25; Sc(s) -0.01 3.33 0.26; Sc(s) 2.82 -1.59 0.08; Sc(s) -2.84 -1.59 0.07"}}, "notes": ["No barrier was sought between the gas and its adsorbed state."], "run_times": ["a search for a fragment's poses with the learned potential PET-MAD (68 atoms): 441 s on 16 vCPUs (AMD EPYC).", "a search for a step's saddles with the learned potential PET-MAD (68 atoms): 513 s on 16 vCPUs (AMD EPYC).", "rev-vdW-DF2 search for a saddle and its ends in our DFT code, with the learned potential PET-MAD choosing the steps, 2 runs (68 atoms): 277 to 438 s each on 16 vCPUs (AMD EPYC, Intel Xeon).", "rev-vdW-DF2 relaxation of a slab in our DFT code (64 atoms): 17 s on 16 vCPUs (AMD EPYC).", "rev-vdW-DF2 single point on a slab in our DFT code, with a search for lower electronic states, 3 runs (64 to 68 atoms): 14 to 271 s each on 16 vCPUs (AMD EPYC).", "r²SCAN+rVV10 single point on a slab in our DFT code, with a search for lower electronic states, 2 runs (64 to 68 atoms): 59 to 113 s each on 16 vCPUs (AMD EPYC).", "optB88-vdW single point on a slab in our DFT code, with a search for lower electronic states, 2 runs (64 to 68 atoms): 23 to 41 s each on 16 vCPUs (AMD EPYC).", "RPBE single point on a slab in our DFT code, with a search for lower electronic states, 2 runs (64 to 68 atoms): 12 to 29 s each on 16 vCPUs (AMD EPYC).", "searches for saddles and their ends with a learned potential, and not DFT (68 atoms): 20 s on one shared H100.", "rev-vdW-DF2 force constants of an adsorbate by finite differences in our DFT code (68 atoms): 323 s on 16 vCPUs (AMD EPYC)."]}